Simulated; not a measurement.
{"formula": "Ti3Sb", "space_group": "Pm-3n", "property": "surface energy and work function", "of": {"face": "(1 1 0)", "terminations": ["Sb, with Ti at 0.92 Å beneath it as cut", "Ti, with Ti at 0.92 Å and Ti at 1.85 Å beneath it as cut"]}, "method": {"name": "r²SCAN on a slab", "program": "dft", "known_error": "In our r²SCAN tests on four faces of Fe and Ni, work functions were 0.25 to 1.0 eV too low, and Fe's mean surface energy matched measurement; other magnets' are untested."}, "notes": ["The slab was started in the crystal's magnetic order, and no other was tried at the face.", "The surface stress is rough: in our test on one face of a metal, it went from 0.8 to 1.9 N/m with the mesh and the thickness.", "The moments are sizes, for each element's outermost atoms, however deep those lie. Each is within a sphere whose radius is about 0.4 of its atom's shortest bond, so a change in that bond at the face changes the value by that alone.", "The slab's two sides differ, so its energy and stress are their means, and any pair of numbers is in the order of the terminations.", "The slab is bare and stoichiometric. A learned potential (PET-OMat) chose its cut and starting positions, from which r²SCAN relaxed it, with its middle held. A reconstruction may have been missed, and no other thickness was tried.", "The values leave out spin–orbit coupling.", "The remaining notes are on the crystal's structure and ground state.", "r²SCAN can give a metal moments that are too large, or that the real one lacks, and can choose the wrong order."], "caution": "Some of these results are doubtful; see the notes after them.", "values": {"mean_surface_energy_J_per_m2": 1.62, "work_function_eV": [4.49, 3.42], "mean_tensile_surface_stress_averaged_over_directions_N_per_m": 2.1, "outer_atoms_move_out_from_slab_middle_A": [{"Sb": -0.11}, {"Ti": -0.06}], "moment_within_spheres_of_topmost_atoms_μB": [{"Ti": 0.92}, {"Ti": 1.24}], "their_moment_within_spheres_in_the_crystal_μB": [{"Ti": 0.59}, {"Ti": 0.59}]}, "structure": {"cell": {"a": 5.227}, "sites": [["Ti", "6c", 0.25, 0, 0.5], ["Sb", "2a", 0, 0, 0]], "relaxed_in": "r²SCAN", "starting_structure": "a measured one from the Crystallography Open Database", "slab": {"atoms": 24, "thickness_A": 11.1, "surface_cell": {"a": 5.23, "b": 7.39, "gamma": 90.0}}}, "ground_state": {"method": "r²SCAN", "program": "dft", "energy_above_hull_meV_per_atom": 0, "magnetic_order": "ferromagnetic"}, "notes_on_the_results": {"notes": ["Those differ slightly, which adds to the error of any difference between the runs, and can by itself fail a check.", "The cut breaks 31.1 Ti–Sb (2.92 Å) and 25.9 Ti–Ti (2.61 to 3.20 Å) bonds per nm², for the two new faces together.", "Another cut of this face, which the learned potential puts about as low or lower, wasn't calculated to the end or failed a check.", "The remaining notes are on the crystal's structure and ground state.", "Learned potentials relaxed some other structures of this formula and put them higher, and DFT didn't calculate them, so one may still be lower."]}, "run_times": {"this_property": ["The learned potential PET-OMat, first guess at the structure, which DFT may not use (8 atoms): 9 s on 4 vCPUs (AMD EPYC).", "The learned potential PET-OMat, screening and relaxations of candidate slabs, 3 runs (at most 96 atoms): from 46 s (1 face) to 2.0 min (8 faces) on 16 vCPUs (AMD EPYC), summing to 3.6 min.", "r²SCAN relaxation in a fixed cell (40 atoms, 20 k-points, spin-polarised, cell with vacuum, 4 steps): 15 min on 16 vCPUs (AMD EPYC).", "r²SCAN single point, 6 runs (spin-polarised): from 31 s (16 atoms, 832 k-points) to 2.7 min (40 atoms, 48 k-points, cell with vacuum) on 16 vCPUs (AMD EPYC), summing to 10 min.", "r²SCAN single point, 3 runs (8 atoms, spin-polarised): from 65 s (1,573 k-points) to 4.0 min (1,488 k-points) on 4 vCPUs (AMD EPYC), summing to 7.8 min.", "r²SCAN relaxation in a fixed cell, 4 runs (spin-polarised, cell with vacuum): from 66 s (16 atoms, 49 k-points, 5 steps) to 1.7 min (24 atoms, 35 k-points, 6 steps) on 16 vCPUs (AMD EPYC), summing to 5.7 min.", "Together these used 9.8 vCPU-hours.", "These runs were for 5 cuts of its faces together."]}}